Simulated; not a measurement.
{"formula": "YMgAl4", "space_group": "Immm", "property": "optical response and colour of a metal", "method": {"name": "r²SCAN", "program": "dft", "known_error": "In our tests on 21 metals, its reflectance near 633 nm missed the measured one by 4 percentage points in the median, but by 19 to 28 in copper, TiN and AuAl₂, and in an earlier test by 38 in VN."}, "notes": ["The spectrum is that of independent particles, without local fields or spin–orbit coupling. The free electrons' damping isn't calculated, but taken as 0.1 eV. The transitions between bands are smeared by 0.1 eV, and their lifetimes, which would smooth peaks and dips, are left out.", "A reflectance is a flat surface's at normal incidence, and the colour is that of its mirror reflection in daylight. They and ε are means over polarisations. The film is free-standing and has that mean ε, and the sunlight is AM1.5G. The sphere is far smaller than the wavelength, and a value for a range is a mean over photon energy.", "The lowest plasmon is taken as the first energy at which ε₁ rises through zero with an ε₂ under 2, or under 5 if that zero is sharp. The strongest peak of energy loss can lie far higher. Over 8 eV ε₁ often grazes zero, so the plasmon can be many eV wide, and another zero could have counted. Its energy hasn't been tested against measurement."], "caution": "The crystal's structure or ground state is in some doubt; see the notes after the results.", "structure": {"cell": {"a": 4.465, "b": 6.59, "c": 8.109}, "sites": [["Y", "2a", 0, 0, 0], ["Mg", "2d", 0.5, 0, 0.5], ["Al", "8l", 0, 0.2184, 0.3361]], "relaxed_in": "r²SCAN", "starting_structure": "a calculated one from the Alexandria database"}, "values": {"unscreened_plasma_energy_of_free_electrons_eV": 4.72, "least_unscreened_plasma_energy_over_polarisations_eV": 3.98, "polarisation_of_plasmon_and_onset": "along a", "lowest_plasmon_eV": 14.15, "interband_onset_eV": null, "reflectance_percent": {"450 nm": 65, "550 nm": 64, "633 nm": 66, "650 nm": 65}, "permittivity_at_633_nm": {"ε1": -8.1, "ε2": 38}, "interband_ε2": {"0.5 eV": 31, "0.75 eV": 42, "1 eV": 40, "1.25 eV": 41, "1.5 eV": 34, "2 eV": 36, "3 eV": 20, "5 eV": 5.3}, "plasmonic_quality_−ε1/ε2_at_633_nm": 0.21, "colour_CIELAB": {"L*": 84, "a*": 1, "b*": 0, "C*": 1}, "sunlight_absorbed_by_an_opaque_piece_percent": 35, "daylight_through_a_10_nm_film_percent": 13, "width_of_hyperbolic_range_eV": 0.0, "absorption_of_a_small_sphere_in_water_um2_per_um3": {"400 to 700 nm": 9.3, "700 to 1350 nm": 3.7}, "mean_interband_ε2_from_800_to_2500_nm": 39}, "ground_state": {"method": "r²SCAN", "program": "dft", "energy_above_hull_meV_per_atom": 37, "magnetic_order": "none"}, "notes_on_the_results": {"notes": ["The free electrons' plasma energy is 4.72 eV (5.2 along a, 4.0 along b and 4.9 along c). The plasmon is given for light polarised along a, where the crystal conducts best. That polarisation's ε₁ first rises through zero at 1.60 eV, but with an ε₂ of 18 that is too damped to count as a plasmon. The lowest zero that is sharp, or has little loss, is the plasmon at 14.15 eV.", "Up to 8 eV, the mean ε₂ of the transitions between bands has local peaks of 42 at 0.9 eV and 42 at 1.8 eV. For light polarised along a, the ε₂ of the transitions between bands is already over 1 at 0.3 eV, the lowest energy that is looked at, so no onset is given. A clear window, in which it stays under 1 just above the plasmon, is looked for only where the plasmon lies under 5 eV.", "At 633 nm, by axis, ε is 2.3 + 25i along a, −11 + 50i along b and −16 + 39i along c. Depending on the polarisation, it reflects 56% along a, 71% along b and 71% along c, a contrast of 16 points by the unrounded values.", "The absorption of a small sphere of it in water has no strong, clear peak between 0.5 and 5 eV, but rises to 75 μm² per μm³ by 5 eV. The sphere's plasmon needs ε₁ near −3.5 and a small ε₂.", "From 1.66 eV to 2.78 eV, ε₁ is negative for one polarisation and positive for another, and that is the widest of several such stretches. But to count as hyperbolic it has to be larger in size than ε₂ in both, and no such range is 0.05 eV wide. Within that stretch it comes nearest at 1.84 eV, where ε is 4.9 + 23i along a, −1.1 + 57i along b and −10 + 46i along c.", "The remaining notes are on the crystal's structure and ground state.", "Another structure of this formula, one from the Materials Project in space group P-3m1, lies 9 meV per atom below the crystal."]}, "run_times": {"this_property": ["r²SCAN single point with independent-particle optics (6 atoms, 576 k-points, 288-point k-mesh for the optics, 57 bands, k·p interpolation between the k-points): 54 s on 4 vCPUs (Intel Xeon)."]}}